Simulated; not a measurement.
{"step": "Rh(acac)(cod)* + O* → Rh(acac)* + cyclo[CH(O)CH2CH2CHCHCH2CH2CH]*", "abbreviations": {"acac": "acetylacetonate, C5H7O2", "cod": "1,5-cyclooctadiene, C8H12"}, "face": "Rh(211)", "about": "Part of a network of reactions for the thermal atomic layer deposition of Rh on itself. The slab was cut from the crystal at rev-vdW-DF2's lattice (a = 3.811 Å), and is 8.4 Å thick, with its lowest 50% of atoms held. It has (111) terraces three atoms wide, between (100) steps. In rev-vdW-DF2's tests of this slab with Cl, CO and an adatom, a finer k-mesh than the energies' moved an energy of adsorption by up to 0.02 eV (1.3%), a wider cell (where the site was the same) by 0.006 eV (0.4%), and more held layers by 0.03 eV (1.7%), where the percentages are of those energies' mean size. The clean slab has no moment in rev-vdW-DF2, but r²SCAN+rVV10 has a magnetic state that is 2 meV an atom lower, which isn't used.", "method": "Plane-wave PAW DFT in our DFT code. rev-vdW-DF2 made the structures and vibrations, from starts that learned potentials proposed, and r²SCAN+rVV10, optB88-vdW and RPBE are single points on those structures. optB88-vdW is close kin to rev-vdW-DF2, so their agreement shows little, and RPBE has no dispersion, so it binds large fragments too weakly. A star marks what is adsorbed. Each fragment is alone in its cell on a clean face, where a film that grows is crowded and rough. Energies are electronic, with no zero-point energy unless they say so. The slab is Rh120, with its lowest 60 atoms held, in a cell of 1.78 nm² by 27.5 Å, with a dipole correction. Its k-mesh is 2×2 shifted for structures and 2×2 shifted for energies, which are extrapolated from a Gaussian smearing of 0.2 eV. Each energy had a search for lower electronic states. rev-vdW-DF2's also tested for a magnet, and the other methods have spin only where it found one. Wavenumbers are with the slab held still, so by the reduced mass the stretch of a bond to one of its atoms is too low, by up to about half where that atom is much the lighter. Reactants and products are each at their lowest found, and apart, from runs that aren't among those timed here. For a metal complex that any cycle doses, a whole silane, H2, O2, O3 and N2O, that is only among the forms in which it lands from the gas. Atoms count as bonded within 1.22 times the sum of their covalent radii plus 0.1 Å, and hollows of different stacking aren't told apart.", "search": "The learned potential PET-MAD began 64 scans, and refined the lowest. Another learned potential climbed from 32 copies of the lowest tops. A second search began from a low pose of Rh(acac)(cod)* that DFT had relaxed. DFT tried 5 of the lowest paths, and a lower one may exist. Moves between sites and conformers are taken to be faster than the step. One calculator jumped between all these structures, which is the likely cause of any warning on its trajectory's energy.", "known_errors": ["Against 15 barriers of small molecules on Ru, Rh, Ir and NiAl, derived from measurements (three are those of functionals that match molecular beams, one of them RPBE), the mean absolute error was 0.41 eV (46% of the mean size) in rev-vdW-DF2, 0.50 (55%) in r²SCAN+rVV10, 0.35 (39%) in optB88-vdW and 0.16 (18%) in RPBE. On average rev-vdW-DF2 put the 7 from the gas 0.56 eV (77%) too low, the 5 splittings on the surface 0.29 eV (31%) too low and the 3 recombinations 0.28 eV (22%) too high. In rev-vdW-DF2, 29 differences between them of over 0.2 eV (0.87 on average) were 58% off, and 86% had the right sign. So rev-vdW-DF2 missed our pass mark (0.2 eV and 25%, with differences under 50% off and 85% right in sign). RPBE met it. Trends between faces are barely tested. No measured case had a halogen, a precursor or a large ligand, or was on Mo or a silicide.", "In all 26 whole reactions that were checked against tabulated enthalpies (of metal halides, carbonyls and RuO₄), all four methods put the way from the gaseous precursor to the film too far uphill, by a mean 1.6 to 1.9 eV a molecule (47% to 57% of the mean size). Their spread doesn't show this error, and how it's shared among the steps is unknown.", "A random 162 steps were searched again on PET-MAD alone, about three times as hard and from another seed. In rev-vdW-DF2 its top was over 0.1 eV lower (about 14% of a typical barrier) in 24, and that much higher in 11. Only 10 of the lower ones were converged saddles that lead to the products, and those were at most 0.5 eV lower.", "As a test of the program alone, VASP made r²SCAN+rVV10 single points on the same structures for 1099 steps of smaller fragments without spin. Its barriers differed from our DFT code's by a mean 0.004 eV (0.6% of their mean size), and by at most 0.03."], "outcome": "On the lowest proposed path DFT couldn't converge this step's saddle, so the barrier is only an estimate, which may be too high or too low. The top is no stationary point: DFT relaxed it with its reacting coordinates held where PET-MAD's path was highest, and with springs on any other bond within the adsorbate that was about to part. ", "reaction_energy_eV": {"rev-vdW-DF2": 0.16, "r²SCAN+rVV10": 0.19, "optB88-vdW": 0.2, "RPBE": 0.0, "range": "0.20 eV, 145% of their mean size (0.04 eV without RPBE)", "signs": "too near zero to tell"}, "in_rev-vdW-DF2": {"apart": {"Rh(acac)(cod)*": "Rh to 5 Rh; C to 1 Rh (×4); O to 1 Rh (×2); H to 1 Rh", "O*": "O to 2 Rh", "Rh(acac)*": "Rh to 5 Rh; C to 1 Rh (×2); O to 1 Rh", "cyclo[CH(O)CH2CH2CHCHCH2CH2CH]*": "O to 1 Rh; C to 1 Rh (×2); H to 1 Rh (×2); C to 2 Rh"}, "at_the_top": {"bonds_to_the_slab_Å": {"Rh1–Rh(s)": [2.44, 2.63, 2.65, 2.73], "C8–Rh(s)": [2.2], "C10–Rh(s)": [2.31], "O15–Rh(s)": [2.03], "C16–Rh(s)": [2.35], "C18–Rh(s)": [2.07], "C26–Rh(s)": [2.21], "C28–Rh(s)": [2.18], "O36–Rh(s)": [2.02, 2.02, 2.08]}, "own_bonds_Å": {"C2–C6": 1.51, "Rh1–O7": 2.07, "C6–O7": 1.28, "C6–C8": 1.44, "C8–C10": 1.45, "C10–C11": 1.51, "C10–O15": 1.32, "C16–C18": 1.46, "C18–C20": 1.52, "C20–C23": 1.54, "C23–C26": 1.52, "C26–C28": 1.41, "C28–C30": 1.51, "C16–C33": 1.52, "C30–C33": 1.54}, "bader_charge_e": -1.11, "bader_charges_e": {"Rh1": 0.2, "C2": 0.0, "C6": 0.79, "O7": -1.09, "C8": -0.12, "C10": 0.64, "C11": 0.02, "O15": -1.02, "C16": -0.09, "C18": -0.09, "C20": 0.04, "C23": 0.04, "C26": -0.09, "C28": -0.08, "C30": 0.05, "C33": 0.03, "O36": -0.75}, "work_function_eV": {"clean": 5.14, "with_it": 4.39}, "d_band_centre_of_the_bonded_atoms_when_clean_eV": -1.75, "largest_move_of_a_slab_atom_Å": 0.36}}, "notes": ["Whatever has over nine atoms other than H is in a wider cell than the rest. Each energy is taken against its own cell's clean slab.", "Another path has a saddle in rev-vdW-DF2, at +1.50 eV from this top."], "run_times": ["a search for a fragment's poses with the learned potential PET-MAD (155 atoms): 2,779 s on 16 vCPUs (AMD EPYC).", "a search for a step's saddles with the learned potential PET-MAD, 2 runs (156 atoms): 7,057 to 9,048 s each on 16 vCPUs (AMD EPYC, Intel Xeon).", "rev-vdW-DF2 search for a saddle and its ends in our DFT code, with the learned potential PET-MAD choosing the steps, 3 runs (156 atoms): 8,874 to 29,432 s each on 16 vCPUs (Intel Xeon).", "rev-vdW-DF2 relaxation of a slab in our DFT code (120 atoms): 124 s on 16 vCPUs (AMD EPYC).", "rev-vdW-DF2 single point on a slab in our DFT code, with a search for lower electronic states, 3 runs (120 to 156 atoms): 92 to 717 s each on 16 vCPUs (AMD EPYC).", "r²SCAN+rVV10 single point on a slab in our DFT code, with a search for lower electronic states, 2 runs (120 to 156 atoms): 231 to 852 s each on 16 vCPUs (AMD EPYC, Intel Xeon).", "optB88-vdW single point on a slab in our DFT code, with a search for lower electronic states, 2 runs (120 to 156 atoms): 127 to 150 s each on 16 vCPUs (AMD EPYC).", "RPBE single point on a slab in our DFT code, with a search for lower electronic states, 2 runs (120 to 156 atoms): 76 to 83 s each on 16 vCPUs (AMD EPYC).", "searches for saddles and their ends with a learned potential, and not DFT (156 atoms): 32 s on one shared H100.", "rev-vdW-DF2 force constants of an adsorbate by finite differences in our DFT code, 6 runs (156 atoms): 2,052 to 7,224 s each on 16 vCPUs (AMD EPYC, Intel Xeon)."]}